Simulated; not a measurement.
{"material": "amorphous SiO₂/largely crystalline HfO₂ with an oxide layer of 50% Mo and 50% Pr", "family": "dipole layers between amorphous silica and largely crystalline hafnia", "design": {"dopant": "Pr", "codopant": "Mo", "share": 50}, "added_cations_1e14_per_cm2": {"Mo": 3.63, "Pr": 3.63}, "method": "Learned potentials made this structure. NEP89 quenched the two films, and PET-MAD relaxed them, and then, with every mass set to 25 u, melted the middle of the stack at 5000 K, held it at 3200 K for 4.5 ps, cooled it to 1400 K in 9 ps and then to 100 K, and relaxed it. r²SCAN in our DFT code at 500 eV (PAW, Γ point, dipole correction) then relaxed it for up to 12 steps, towards 0.12 eV/Å. Atoms tagged 0 stayed where the potentials put them, and those tagged 2 moved as one body. The undoped stacks' and crystalline oxides' values were calculated beforehand in our DFT code, with the same PAW files. A threshold shift is the vacuum step of a blank, which is the same stack with a layer of HfO₂, less this stack's. The learned potential is poor for open 4f shells, so it melted La in place of Pr, and only the DFT relaxation tells the two apart. There Pr is trivalent, with its 4f electrons held in the core, so their levels are left out of the gap.", "check_against_measurements": "This method missed its check: for six elements, differences between mean shifts were 0.32 V off, where 0.25 was allowed and predicting no change gives 0.44. That supports a large change's direction, and not its size. The other quantities are unchecked. No measured shift was compared for Mo. No measured shift was compared for Pr.", "limits": "There is no silicon channel, gate metal or fixed charge, and the layer was put at the interface by hand. The potentials have no explicit long-range electrostatics. PET-MAD's energies favour large dipoles more than r²SCAN's do, so it probably exaggerates differences between layers. The slab's free faces can set its gap. The melt's height is fixed by an assumed volume for each oxide, which the added thickness mostly repeats.", "note": "This is one small glass. Its step scatters from glass to glass by 0.6 to 1.2 V, depending on the layer, so only the mean of many is a prediction. A state's shares are as our DFT code divides it among the atoms, and another division would give other shares.", "caution": "Some of these results are doubtful; see the notes after them.", "zero_of_the_shifts": "The blank only adds HfO₂ to HfO₂, which should shift nothing, yet its vacuum step lies 0.26 ± 0.05 V from that of the stack with no layer, for an unknown cause. So the zero of these shifts is unsure by about that much, and those from the blank were mostly more negative than the measured ones.", "threshold_shift_of_all_cells_V": {"mean": -0.447, "standard_error": 0.077, "cells": 127, "mean_from_the_stack_with_no_layer": -0.185}, "r2SCAN": {"vacuum_step_hafnia_less_silica_eV": -1.963, "slab_gap_eV": 2.619, "highest_filled_state_shares": {"O": 0.95, "Si": 0.03, "Hf": 0.0, "Pr": 0.01, "Mo": 0.0}, "lowest_empty_state_shares": {"O": 0.4, "Si": 0.01, "Hf": 0.01, "Pr": 0.02, "Mo": 0.56}, "threshold_shift_V": 0.598, "largest_force_left_eV_per_angstrom": 0.1, "dopants": {"Mo": {"effective_coordination_number": 4.4, "oxygen_bond_angstrom": 1.813, "share_of_its_oxygens_on_Si": 0.28, "share_of_its_oxygens_on_Hf": 0.39}, "Pr": {"effective_coordination_number": 6.49, "oxygen_bond_angstrom": 2.451, "share_of_its_oxygens_on_Si": 0.25, "share_of_its_oxygens_on_Hf": 0.58}}, "Si_O_Si_bridges": 43, "oxygens_on_one_Si": 10, "O_O_bonds": 0}, "structure_from_the_learned_potentials": {"cell_angstrom": [10.5, 10.5, 30.0], "elements": "O O O O O Si Si O Si Si Si Si O O O O O O Si O O O Si O Si Si O Si Si O O O O O O Si O O O O Si O O O O Si Si Si O O O Si Si Si O O O O O O O Si O O O Si O O Si Si O O Hf O O O Hf Hf O O O O Hf O O Hf O O Hf O Hf O O O Hf O O O O O Hf Hf O O O O O O O Hf O O O O O O O Hf Hf Hf Hf O O O O O Hf O O Hf Hf O O Hf Hf O O Hf Hf O Hf Hf O O O Pr O O Mo O O Mo O O O Pr Mo Pr O O O O Pr O O O O O O Mo", "tags": "00011101110100101100001110110011101000110001010010101100001001111000111112211211212111211122221112222112222221121112112221112222221211211211122111111111111111111111111111", "positions_angstrom": [[0.65, 7.372, 8.597], [7.923, 1.244, 8.826], [8.606, 9.774, 5.813], [10.082, 4.835, 12.141], [2.989, 0.086, 10.841], [7.697, 6.959, 9.97], [7.054, 9.508, 6.256], [6.462, 7.833, 10.494], [7.871, 2.867, 9.229], [5.249, 7.581, 11.52], [3.577, 5.791, 7.188], [9.745, 9.867, 15.347], [9.646, 9.429, 8.121], [1.666, 3.479, 5.261], [9.027, 7.851, 10.128], [0.365, 2.667, 7.359], [2.783, 10.082, 16.497], [2.005, 7.041, 15.759], [6.63, 6.561, 6.991], [2.725, 1.775, 6.883], [2.504, 6.864, 6.589], [7.392, 6.573, 8.436], [10.39, 1.128, 12.813], [0.528, 0.853, 11.362], [5.142, 3.115, 11.047], [6.426, 0.661, 8.563], [5.47, 0.203, 9.765], [8.6, 4.417, 11.65], [10.016, 9.482, 6.553], [9.395, 3.806, 5.488], [8.853, 3.329, 10.421], [7.872, 5.649, 10.874], [0.886, 2.318, 13.317], [0.58, 0.2, 6.37], [4.823, 9.171, 11.87], [1.262, 1.297, 7.372], [8.175, 3.65, 7.801], [7.003, 2.709, 5.562], [6.367, 3.068, 9.956], [4.145, 6.634, 10.728], [0.353, 3.848, 6.212], [1.536, 0.612, 8.801], [5.041, 6.431, 7.28], [4.913, 1.618, 11.722], [3.737, 4.37, 6.442], [1.255, 7.692, 14.487], [5.783, 1.675, 5.871], [3.136, 2.977, 5.877], [7.701, 4.048, 12.941], [4.432, 2.27, 5.144], [5.752, 6.744, 12.813], [7.929, 3.869, 6.215], [3.243, 5.35, 10.225], [1.472, 0.082, 10.328], [6.676, 9.743, 7.829], [6.801, 7.912, 6.086], [5.627, 1.62, 7.506], [6.175, 0.134, 5.43], [2.324, 8.854, 13.925], [0.434, 5.36, 6.829], [0.163, 8.031, 6.136], [10.239, 8.478, 9.301], [0.793, 9.127, 10.321], [3.908, 3.844, 10.287], [0.001, 0.066, 14.084], [0.928, 6.899, 7.042], [2.892, 5.455, 8.62], [7.207, 5.324, 6.104], [4.569, 0.113, 11.087], [1.024, 5.375, 12.557], [1.972, 5.334, 11.244], [9.464, 5.376, 16.449], [9.864, 0.707, 18.753], [1.543, 0.154, 22.843], [10.287, 8.259, 24.853], [6.891, 4.7, 20.995], [4.247, 7.912, 19.794], [3.29, 1.57, 23.326], [3.401, 6.754, 21.271], [8.808, 5.451, 18.755], [6.791, 0.2, 24.798], [2.872, 4.338, 20.796], [10.288, 6.819, 23.329], [4.818, 5.912, 19.254], [1.477, 0.154, 18.876], [5.72, 2.73, 17.855], [5.038, 7.933, 23.039], [10.441, 8.358, 15.252], [1.444, 9.946, 20.811], [4.526, 0.831, 18.4], [5.039, 9.406, 24.428], [8.55, 5.405, 22.844], [3.289, 0.201, 24.799], [8.536, 7.931, 23.042], [2.735, 1.462, 17.579], [3.121, 1.549, 21.191], [7.427, 7.506, 20.9], [6.785, 8.259, 24.856], [5.039, 2.684, 23.036], [6.791, 5.449, 24.798], [5.04, 4.156, 24.427], [1.525, 6.058, 20.601], [5.827, 9.276, 19.757], [10.292, 5.45, 24.803], [3.29, 5.451, 24.801], [3.29, 8.261, 24.854], [8.55, 0.153, 22.844], [1.542, 5.403, 22.844], [10.292, 0.199, 24.801], [8.457, 5.809, 20.672], [9.482, 2.552, 18.279], [8.54, 2.682, 23.041], [5.283, 2.805, 19.855], [10.237, 6.716, 21.282], [7.591, 7.46, 17.383], [1.539, 7.932, 23.042], [6.631, 4.52, 17.449], [1.562, 2.846, 20.654], [3.288, 6.821, 23.328], [6.787, 6.82, 23.329], [1.54, 9.406, 24.428], [10.19, 10.29, 16.91], [9.873, 9.598, 20.335], [4.95, 8.58, 15.511], [5.044, 0.157, 22.843], [10.291, 3.009, 24.85], [8.54, 9.405, 24.428], [6.788, 3.01, 24.852], [1.542, 2.682, 23.039], [1.542, 4.155, 24.428], [7.858, 9.568, 20.748], [3.292, 3.01, 24.853], [3.483, 9.61, 20.718], [4.94, 4.641, 20.743], [6.789, 1.572, 23.328], [0.184, 4.336, 20.312], [6.673, 1.46, 16.725], [8.543, 4.155, 24.428], [4.897, 0.626, 20.47], [3.526, 7.873, 18.0], [10.459, 4.317, 18.165], [10.291, 1.568, 23.327], [5.041, 5.406, 22.842], [6.784, 0.798, 21.206], [3.935, 3.109, 17.154], [7.499, 1.937, 14.369], [1.633, 2.755, 18.67], [4.343, 5.565, 14.708], [5.764, 5.044, 13.858], [1.604, 8.079, 20.001], [0.864, 6.887, 13.162], [0.888, 3.183, 14.991], [5.929, 3.586, 14.873], [9.697, 2.904, 15.266], [5.208, 4.117, 12.345], [6.567, 9.719, 17.181], [7.794, 5.807, 16.823], [3.384, 5.562, 17.027], [1.276, 4.274, 16.467], [8.844, 1.452, 12.686], [4.408, 0.502, 14.369], [8.152, 10.035, 15.297], [1.223, 8.298, 17.708], [1.581, 4.592, 13.888], [0.184, 1.385, 21.019], [7.075, 5.904, 15.167], [8.034, 10.408, 18.882], [1.422, 5.868, 18.559], [1.824, 1.85, 15.776], [3.65, 9.607, 14.985]]}, "structure_after_r2SCAN": {"cell_angstrom": [10.5, 10.5, 30.0], "elements": "O O O O O Si Si O Si Si Si Si O O O O O O Si O O O Si O Si Si O Si Si O O O O O O Si O O O O Si O O O O Si Si Si O O O Si Si Si O O O O O O O Si O O O Si O O Si Si O O Hf O O O Hf Hf O O O O Hf O O Hf O O Hf O Hf O O O Hf O O O O O Hf Hf O O O O O O O Hf O O O O O O O Hf Hf Hf Hf O O O O O Hf O O Hf Hf O O Hf Hf O O Hf Hf O Hf Hf O O O Pr O O Mo O O Mo O O O Pr Mo Pr O O O O Pr O O O O O O Mo", "tags": "00011101110100101100001110110011101000110001010010101100001001111000111112211211212111211122221112222112222221121112112221112222221211211211122111111111111111111111111111", "positions_angstrom": [[0.65, 7.372, 8.597], [7.923, 1.244, 8.826], [8.606, 9.774, 5.813], [10.024, 5.35, 11.898], [3.043, -0.146, 10.695], [7.654, 7.01, 9.952], [7.054, 9.508, 6.256], [6.476, 7.983, 10.445], [7.895, 2.878, 9.232], [5.274, 7.704, 11.47], [3.577, 5.791, 7.188], [9.99, 10.27, 15.142], [9.646, 9.429, 8.121], [1.666, 3.479, 5.261], [9.033, 7.804, 10.124], [0.365, 2.667, 7.359], [3.114, 10.439, 16.078], [2.33, 7.484, 15.399], [6.63, 6.561, 6.991], [2.725, 1.775, 6.883], [2.504, 6.864, 6.589], [7.392, 6.573, 8.436], [10.412, 1.426, 12.579], [0.792, 1.046, 11.3], [5.171, 3.164, 11.046], [6.426, 0.661, 8.563], [5.543, 0.189, 9.797], [8.637, 4.6, 11.565], [10.016, 9.482, 6.553], [9.395, 3.806, 5.488], [8.886, 3.466, 10.374], [7.662, 5.684, 10.847], [0.616, 2.862, 12.934], [0.58, 0.2, 6.37], [4.911, 9.279, 11.968], [1.262, 1.297, 7.372], [8.175, 3.65, 7.801], [7.003, 2.709, 5.562], [6.39, 3.042, 9.965], [4.141, 6.841, 10.648], [0.353, 3.848, 6.212], [1.536, 0.612, 8.801], [5.041, 6.431, 7.28], [4.732, 1.676, 11.603], [3.737, 4.37, 6.442], [1.504, 8.131, 14.175], [5.783, 1.675, 5.871], [3.136, 2.977, 5.877], [7.914, 4.174, 12.939], [4.432, 2.27, 5.144], [5.765, 6.775, 12.694], [7.929, 3.869, 6.215], [3.278, 5.514, 10.199], [1.51, 0.061, 10.298], [6.676, 9.743, 7.829], [6.801, 7.912, 6.086], [5.627, 1.62, 7.506], [6.175, 0.134, 5.43], [2.556, 9.29, 13.583], [0.434, 5.36, 6.829], [0.163, 8.031, 6.136], [10.224, 8.474, 9.301], [0.686, 9.189, 10.364], [4.021, 4.074, 10.392], [0.226, 0.516, 13.912], [0.928, 6.899, 7.042], [2.892, 5.455, 8.62], [7.207, 5.324, 6.104], [4.565, 0.134, 11.046], [0.994, 5.754, 12.363], [1.954, 5.554, 11.096], [9.63, 5.763, 16.016], [10.116, 1.196, 18.474], [1.768, 0.644, 22.38], [10.513, 8.75, 24.39], [7.177, 4.996, 20.582], [4.695, 8.278, 19.451], [3.516, 2.061, 22.863], [3.568, 7.293, 20.824], [9.072, 5.987, 18.355], [7.017, 0.691, 24.334], [3.138, 4.824, 20.334], [10.514, 7.31, 22.866], [5.12, 6.274, 18.902], [1.76, 0.58, 18.49], [5.954, 3.182, 17.29], [5.264, 8.424, 22.576], [10.725, 8.774, 15.021], [1.733, 10.363, 20.387], [4.748, 1.227, 17.906], [5.265, 9.897, 23.965], [8.776, 5.896, 22.38], [3.515, 0.692, 24.336], [8.762, 8.422, 22.578], [2.951, 1.88, 17.109], [3.375, 1.996, 20.734], [7.46, 7.872, 20.576], [7.011, 8.75, 24.392], [5.265, 3.175, 22.573], [7.016, 5.94, 24.335], [5.265, 4.647, 23.963], [1.725, 6.548, 20.156], [6.149, 9.755, 19.305], [10.518, 5.941, 24.34], [3.515, 5.942, 24.338], [3.516, 8.752, 24.39], [8.776, 0.644, 22.38], [1.767, 5.894, 22.381], [10.517, 0.69, 24.338], [8.625, 6.246, 20.262], [9.647, 3.025, 18.024], [8.765, 3.173, 22.578], [5.518, 3.195, 19.332], [10.404, 7.156, 20.835], [7.785, 7.918, 17.007], [1.764, 8.422, 22.579], [6.931, 4.973, 17.254], [1.821, 3.325, 20.204], [3.514, 7.312, 22.865], [7.013, 7.311, 22.866], [1.765, 9.897, 23.965], [10.508, 10.73, 16.643], [10.102, 10.106, 20.072], [5.148, 8.738, 15.233], [5.27, 0.648, 22.38], [10.517, 3.5, 24.387], [8.766, 9.896, 23.965], [7.013, 3.501, 24.389], [1.768, 3.173, 22.576], [1.768, 4.646, 23.965], [8.098, 10.046, 20.371], [3.517, 3.5, 24.389], [3.772, 10.004, 20.236], [5.23, 4.943, 20.319], [7.014, 2.063, 22.864], [0.445, 4.797, 19.896], [7.005, 1.803, 16.448], [8.768, 4.646, 23.964], [5.132, 1.08, 19.973], [3.861, 8.281, 17.728], [10.635, 4.743, 17.771], [10.516, 2.059, 22.863], [5.266, 5.897, 22.379], [7.018, 1.276, 20.748], [4.084, 3.544, 16.761], [7.554, 2.09, 14.115], [1.832, 3.137, 18.242], [4.378, 5.57, 14.513], [5.897, 5.166, 13.806], [1.678, 8.544, 19.597], [1.011, 7.302, 12.9], [0.922, 3.483, 14.691], [6.186, 3.86, 15.042], [9.804, 3.056, 15.165], [5.444, 3.962, 12.446], [6.736, 10.089, 16.891], [8.009, 6.242, 16.512], [3.508, 5.936, 16.749], [1.403, 4.603, 16.131], [8.846, 1.447, 12.387], [5.016, 0.735, 14.21], [8.393, 10.36, 15.096], [1.577, 8.816, 17.31], [1.542, 4.968, 13.67], [0.411, 1.897, 20.567], [7.139, 6.229, 14.903], [8.341, 10.79, 18.499], [1.611, 6.338, 18.123], [2.072, 2.215, 15.283], [4.011, 9.881, 14.617]]}, "notes_on_the_results": {"known_limit": "Where our DFT code holds a lanthanide's 4f shell in the core, it uses pslibrary's PAW files with an added f projector. That projector was set by agreement with VASP, so a repeat in VASP isn't wholly independent. "}, "run_times": ["melt and quench of 2 cells with the learned potential PET-MAD, 64 runs (170 atoms): 4,188 to 8,327 s each on 4 vCPUs (AMD EPYC).", "r²SCAN relaxation in our DFT code, 128 runs (170 atoms): 178 to 1,289 s each on 16 vCPUs (AMD EPYC, Intel Xeon).", "HSE06 single point in our DFT code, 4 runs (170 atoms): 519 to 1,327 s each on 16 vCPUs (AMD EPYC, Intel Xeon)."]}